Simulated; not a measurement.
{"formula": "Ni15Zn4Sn", "space_group": "P4/mmm", "property": "plasma frequency and Fermi velocity", "method": {"name": "r²SCAN", "program": "The DFT code and BoltzTraP2 26.3.1", "known_error": "In our tests on 28 metals, its plasma frequencies missed the measured ones by 13% in the median and were mostly too high, most of all in the magnets Fe and FeSn, at 1.7 and 2.6 times the measured."}, "notes": ["BoltzTraP2 interpolated the bands from 1512 irreducible k-points. The sums over the Fermi surface are at 300 K, without spin–orbit coupling. The plasma frequency is Drude's, unscreened. All electrons are taken to have one mean free path λ, which isn't calculated. Correlations that make electrons heavier are left out.", "These are the figures of the magnetic order that is given, and can change much with that order.", "The remaining notes are on the crystal's structure and ground state.", "r²SCAN can give a metal moments that are too large, or that the real one lacks, and can choose the wrong order."], "caution": "The crystal's structure or ground state is in some doubt; see the notes after the results.", "structure": {"cell": {"a": 3.585, "c": 17.642}, "sites": [["Ni", "1a", 0, 0, 0], ["Ni", "2e", 0, 0.5, 0.5], ["Ni", "2g", 0, 0, 0.2055], ["Ni", "2g", 0, 0, 0.402], ["Ni", "4i", 0, 0.5, 0.1081], ["Ni", "4i", 0, 0.5, 0.304], ["Zn", "2h", 0.5, 0.5, 0.2064], ["Zn", "2h", 0.5, 0.5, 0.402], ["Sn", "1c", 0.5, 0.5, 0]], "relaxed_in": "r²SCAN", "starting_structure": "a calculated one from the Alexandria database"}, "values": {"plasma_frequency_eV": 3.94, "rms_fermi_velocity_1e5_m_per_s": 3.23, "resistivity_times_mean_free_path_1e-16_ohm_m2": 12.2, "lowest_plasma_frequency_eV": 3.27, "highest_plasma_frequency_eV": 4.23, "resistivity_times_mean_free_path_along_best_axis_1e-16_ohm_m2": 10.4, "resistivity_times_mean_free_path_along_worst_axis_1e-16_ohm_m2": 18.8, "spin_polarisation_of_current_percent": 23}, "ground_state": {"method": "r²SCAN", "program": "dft", "energy_above_hull_meV_per_atom": 26, "magnetic_order": "ferromagnetic", "kind_of_order_is_decided_in_this_method": false}, "notes_on_the_results": {"notes": ["The plasma frequency is 4.23 eV in the ab plane and 3.27 along c, with a root mean square of 3.94.", "The resistivity times λ is 10.4 × 10⁻¹⁶ Ω m² in the ab plane and 18.8 along c, with a harmonic mean of 12.2.", "The mean plasma frequency is 3.09 eV for the majority spin and 2.44 eV for the minority spin, which add in squares. In these sums the two spins have 0.13 and 0.52 states per eV and atom, with root-mean-square velocities of 5.72 and 2.23 × 10⁵ m/s. With one relaxation time, the current's spin polarisation is 23%, in favour of the majority spin.", "The remaining notes are on the crystal's structure and ground state.", "The magnetic order is undecided, since the lowest states are too close to rank with confidence."]}, "run_times": {"this_property": ["r²SCAN single point with band energies, 21 runs (20 atoms, 968 k-points, spin-polarised): from 86 s to 4.0 min (both of those: bands at 160 k-points) on 16 vCPUs (Intel Xeon), summing to 54 min.", "BoltzTraP2, band interpolation and Boltzmann transport, 5 runs (20 atoms): from 8 s (36 bands, 45 irreducible k-points) to 37 s (38 bands, 1,512 irreducible k-points) on 4 vCPUs (AMD EPYC), summing to 97 s.", "Together these used 15 vCPU-hours."]}}